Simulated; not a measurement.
{"material": "amorphous Al₇₄Y₁₆B₁₀ oxynitride with 49% N", "nominal_atomic_percent": {"Al": 33.56, "B": 4.54, "N": 26.78, "O": 27.87, "Y": 7.26}, "how_its_cells_were_made": "The learned potential PET-MAD-S 1.6 cooled 6 melts of about 97 atoms (starting temperature 3600 to 4200 K) at 99 to 110 K/ps, with its pressure corrected to DFT's, to 45% of their starting temperature, and then to 300 K in a few ps. VASP, in r²SCAN+rVV10 without spin, then relaxed each glass's atoms and volume at 0 K. Springs kept the hot anions from pairing. So fast a quench leaves more disorder than a real glass has, and the composition may really crystallise or unmix.", "caution": "Some of these results are doubtful; see the notes after them.", "cell": "Number 5 of 6. One cell's values scatter about the glass's.", "atoms_in_the_cell": {"Al": 33, "B": 4, "N": 26, "O": 27, "Y": 7}, "structure": {"method": "A learned potential's quench, last relaxed in r²SCAN+rVV10 by our DFT code.", "cubic_cell_side_angstrom": 10.652, "positions_angstrom": {"Al": [[1.43, 6.95, 8.1], [0.11, 0.82, 0.26], [5.8, 3.26, 8.12], [4.1, 2.03, 2.19], [10.04, 3.58, 0.72], [1.21, 9.46, 2.48], [9.19, 1.34, 2.95], [7.63, 4.95, 10.36], [8.99, 9.7, 10.46], [9.37, 6.21, 7.92], [2.27, 9.65, 5.37], [7.72, 2.01, 6.05], [10.23, 0.72, 6.06], [3.32, 6.91, 5.43], [7.78, 9.75, 5.22], [0.5, 4.91, 2.75], [1.05, 4.76, 6.46], [0.78, 10.39, 8.19], [6.56, 1.24, 3.39], [1.28, 1.31, 3.37], [4.57, 4.27, 10.65], [3.78, 4.86, 2.88], [8.76, 8.86, 2.95], [3.42, 9.87, 8.12], [7.72, 7.56, 9.24], [7.65, 1.99, 0.47], [6.03, 6.51, 1.44], [10.03, 3.44, 4.56], [1.84, 5.49, 0.39], [7.8, 4.11, 2.61], [1.41, 8.63, 10.24], [5.62, 3.82, 4.76], [3.53, 4.51, 6.21]], "B": [[10.35, 6.24, 10.47], [5.09, 1.76, 10.07], [5.37, 8.4, 9.74], [4.92, 9.06, 6.09]], "N": [[6.09, 7.45, 10.34], [0.04, 5.27, 0.86], [5.97, 4.56, 9.46], [4.36, 2.46, 0.43], [9.06, 6.42, 9.84], [0.34, 5.05, 4.67], [0.1, 9.9, 9.9], [7.92, 10.54, 3.43], [4.9, 7.64, 6.01], [3.75, 9.9, 6.35], [1.0, 6.85, 9.99], [8.43, 8.11, 4.63], [5.27, 4.18, 6.62], [3.96, 5.37, 4.59], [9.82, 3.51, 2.65], [7.41, 5.38, 1.44], [8.56, 3.37, 10.32], [4.88, 9.4, 9.07], [2.49, 6.01, 6.89], [8.46, 0.36, 6.34], [4.75, 1.85, 8.67], [7.58, 2.27, 2.29], [10.54, 4.79, 7.83], [5.87, 7.81, 2.7], [10.49, 1.6, 4.45], [7.59, 6.67, 7.62]], "O": [[2.44, 2.28, 2.64], [2.13, 9.03, 1.11], [7.91, 9.32, 9.17], [10.52, 8.52, 3.0], [6.38, 2.11, 4.93], [10.55, 7.42, 7.27], [5.1, 0.62, 2.65], [0.77, 10.01, 6.35], [0.08, 1.34, 7.7], [8.95, 3.23, 5.91], [2.17, 5.18, 2.18], [4.77, 3.35, 3.2], [2.07, 7.98, 4.81], [2.12, 8.63, 8.53], [2.92, 4.61, 9.98], [1.98, 10.39, 3.78], [0.24, 0.5, 2.03], [8.35, 8.9, 1.22], [8.95, 0.77, 0.29], [7.06, 4.68, 4.15], [0.56, 2.45, 10.48], [6.32, 1.04, 10.39], [7.27, 2.33, 7.74], [6.18, 9.72, 6.05], [2.32, 0.44, 8.73], [4.57, 5.44, 1.36], [2.24, 3.38, 6.67]], "Y": [[10.53, 7.42, 5.06], [6.1, 9.54, 1.59], [9.45, 2.99, 8.26], [5.52, 6.22, 7.84], [2.51, 2.59, 8.85], [6.59, 0.15, 8.09], [6.55, 6.86, 4.59]]}}, "density": {"method": "The volume that VASP's r²SCAN+rVV10 gave after the learned potential's quench.", "known_error": "It was 4% from the measured density (root mean square) in 45 oxide glasses and dense films.", "g_per_cm3": 3.23}, "thermal_conductivity": {"method": "Calculated by the harmonic theory of Allen and Feldman, in r²SCAN+rVV10 without spin, by our plane-wave PAW DFT code. That relaxed the cell's atoms again at its volume, to 0.003 eV/Å, and found its force constants by perturbation theory, at 500 eV and Γ. They were interpolated to 4×4×4 wavevectors, with the long-ranged forces of the Born charges. A mode's diffusivity sums its couplings to the others by the heat flux, and we gave that sum's delta function a Gaussian's standard deviation of 1.5 meV, which is four spacings of the lower half of the modes. The modes have Bose–Einstein statistics, and the structure is frozen at every temperature. Anharmonicity, the long free paths of sound waves, any electrons' heat and a film's interfaces are left out.", "known_error": "It usually reads low, and it failed its check on films. For about 55 bulk oxide glasses at room temperature, it gave a median 0.8 of the measured value, and 0.65 to 1.1 for eight in ten. About a quarter of those were measured as diffusivities, which we multiplied by our own heat capacities. For 19 oxide and nitride films the median was 0.8 too, but that range was 0.5 to 1.6, and it predicted the changes between one laboratory's films no better than assuming none. In–Zn and In–Ga–Zn oxides read 0.45 to 0.75, and no oxide of Hf or Zr could be checked. Other temperatures are nearly unchecked, and the cold values can be much lower still, as Si₃N₄'s was at 100 K.", "at_300_k_w_per_m_k": 1.01, "along_x_y_and_z_at_300_k_w_per_m_k": [1.08, 0.912, 1.05], "by_temperature_w_per_m_k": {"100 K": 0.434, "150 K": 0.648, "200 K": 0.807, "250 K": 0.925, "300 K": 1.01, "400 K": 1.13, "500 K": 1.19, "600 K": 1.23}}, "dielectric_response": {"method": "Perturbation theory in r²SCAN+rVV10 by our DFT code, on a shifted 2×2×2 mesh, with the ions' part from the harmonic modes at Γ. One soft mode can dominate that part in a cell.", "known_error": "These weren't themselves checked against measurements. In 356 oxide cells both constants were a median 2% above those of a method in VASP, whose static constant erred by about 25% against measured oxides. That one was 1.6 to 1.8 times too high for five of nine films with much La or Zr, and only 0.4 to 0.6 of the four highest measured constants, those of Nb₂O₅, SrTa₂O₆, LaLuO₃ and a bismuth borate.", "electronic_dielectric_constant": 3.62, "static_dielectric_constant": 10.0, "mean_born_charges_e": {"Al": 2.58, "B": 1.73, "N": -2.37, "O": -2.04, "Y": 3.5}}, "notes_on_the_results": {"caution": ["In this cell, as last relaxed in r²SCAN+rVV10 by our DFT code, boron has only two neighbours within 2 Å at 1 of 4 sites. The learned potential's fast quench often leaves such atoms, which a real glass needn't have. In r²SCAN+rVV10, cells with them typically have a harmonic mode at 1,800 to 2,100 cm⁻¹, which cells without them lack."]}, "run_times": ["r²SCAN+rVV10 relaxation, perturbation theory with a field and Allen–Feldman sums in our DFT code (97 atoms): 396 s on 16 vCPUs (AMD EPYC)."]}